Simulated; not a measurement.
{"material": "amorphous SiO₂/largely crystalline HfO₂ with an oxide layer of 50% Na and 50% Tc, at 10.9×10¹⁴ cations/cm²", "family": "thinner and thicker dipole layers between amorphous silica and largely crystalline hafnia", "design": {"dopant": "Na", "codopant": "Tc", "share": 50, "cations": 12}, "added_cations_1e14_per_cm2": {"Na": 5.44, "Tc": 5.44}, "method": "Learned potentials made this structure. NEP89 quenched the two films, and PET-MAD relaxed them, and then, with every mass set to 25 u, melted the middle of the stack at 5000 K, held it at 3200 K for 4.5 ps, cooled it to 1400 K in 9 ps and then to 100 K, and relaxed it. r²SCAN at 500 eV (PAW, Γ point, dipole correction) then relaxed it for up to 12 steps, towards 0.12 eV/Å. Atoms tagged 0 stayed where the potentials put them, and those tagged 2 moved as one body. The undoped stacks' and crystalline oxides' values were calculated beforehand in the DFT code, with the same PAW files. A threshold shift is the vacuum step of a blank, which is the same stack with a layer of HfO₂, less this stack's. In trials with Tc alone, at eight cations a cell, no chain of bonds joined the silica to the hafnia in 8 of 11 cells. The shift of such a cell is that of two separate faces with the oxide between them, and not of a bonded gate stack. The blank's layer has as many cations as this one. What HSE06 adds to the blank is taken from a blank with eight. No cell was tested for whether bonds still join the silica to the hafnia.", "check_against_measurements": "At this dose the method failed its check. With La, Al and Y, mean shifts from the blank were 0.37 V off, where predicting no shift gives 0.29, though the three came out in the measured order. From the stack with no layer, which wasn't the check's zero, they were 0.20 V off. The measured values were interpolated or scaled from other doses, and the other elements and quantities are unchecked at this one. No measured shift was compared for Na. No measured shift was compared for Tc.", "limits": "There is no silicon channel, gate metal or fixed charge, and the layer was put at the interface by hand. The potentials have no explicit long-range electrostatics. PET-MAD's energies favour large dipoles more than r²SCAN's do, so it probably exaggerates differences between layers. The slab's free faces can set its gap. The melt's height is fixed by an assumed volume for each oxide, which the added thickness mostly repeats.", "note": "This is one small glass. Its step scatters from glass to glass by 0.6 to 1.2 V, depending on the layer, so only the mean of many is a prediction. A state's shares are as the DFT code divides it among the atoms, and another division would give other shares.", "zero_of_the_shifts": "The blank only adds HfO₂ to HfO₂, which should shift nothing, yet its vacuum step lies 0.41 ± 0.05 V from that of the stack with no layer, for an unknown cause. So the zero of these shifts is unsure by about that much, and those from the blank were mostly more negative than the measured ones.", "left_out_of_the_mean_because": "the gap was under 0.2 eV", "r2SCAN": {"vacuum_step_hafnia_less_silica_eV": -1.798, "slab_gap_eV": 0.049, "highest_filled_state_shares": {"O": 0.94, "Si": 0.05, "Hf": 0.0, "Tc": 0.0, "Na": 0.01}, "lowest_empty_state_shares": {"O": 0.47, "Si": 0.0, "Hf": 0.03, "Tc": 0.5, "Na": 0.0}, "threshold_shift_V": -0.061, "largest_force_left_eV_per_angstrom": 0.446, "dopants": {"Na": {"effective_coordination_number": 3.87, "oxygen_bond_angstrom": 2.353, "share_of_its_oxygens_on_Si": 0.25, "share_of_its_oxygens_on_Hf": 0.25}, "Tc": {"effective_coordination_number": 4.05, "oxygen_bond_angstrom": 1.73, "share_of_its_oxygens_on_Si": 0.08, "share_of_its_oxygens_on_Hf": 0.38}}, "Si_O_Si_bridges": 46, "oxygens_on_one_Si": 4, "O_O_bonds": 0}, "structure_from_the_learned_potentials": {"cell_angstrom": [10.5, 10.5, 32.0], "elements": "O Si O O O O Si O O O Si O O Si O O Si Si Si O O Si O O O Si Si O Si O O O Si O O Si Si O O Si O Si O Si O O O O Si Si O O Si O O Si O O Si O O O O O O O Si O O O Si O O O Hf O O O O O Hf O O Hf O O Hf O O O Hf O O O Hf O O O Hf O Hf O O O O O O O O O O O Hf O O Hf Hf Hf O O Hf O O Hf Hf Hf Hf Hf Hf Hf O O O Hf Hf Hf O O O O O O Hf O O O O O Tc O O O O Na O O Tc O Na O O Tc O O Na O O Na Na Tc Na O O O Tc Tc O O O O", "tags": "010010001011001101110100101100110100100110001000000100100001011101101111112212221112112212212112212111222112122222112122222121222111111121111212111111111111111111111111111111111111", "positions_angstrom": [[7.891, 5.193, 6.304], [9.306, 1.834, 10.374], [6.822, 0.282, 8.034], [1.609, 0.13, 7.985], [1.823, 1.543, 10.262], [0.536, 1.276, 5.863], [8.693, 3.921, 6.968], [8.406, 7.182, 8.006], [3.652, 9.093, 11.975], [0.491, 7.145, 7.898], [8.906, 4.817, 10.04], [7.784, 1.738, 9.846], [2.058, 3.404, 5.354], [9.74, 7.282, 8.944], [7.536, 5.663, 10.386], [6.846, 8.506, 9.856], [4.563, 2.6, 8.243], [2.468, 8.24, 11.223], [2.963, 5.241, 11.427], [0.521, 8.764, 14.783], [5.439, 8.671, 7.737], [9.993, 9.352, 11.222], [3.94, 5.146, 5.216], [1.858, 6.798, 5.625], [9.979, 6.045, 9.999], [4.308, 0.776, 5.914], [5.6, 5.851, 12.911], [2.387, 6.717, 11.974], [6.03, 9.64, 8.888], [7.02, 7.79, 5.831], [5.894, 10.455, 12.579], [3.822, 1.315, 11.888], [7.302, 1.797, 8.3], [9.741, 8.717, 9.693], [4.41, 7.724, 5.47], [0.564, 7.515, 6.302], [6.543, 6.992, 10.411], [9.622, 7.086, 5.674], [4.414, 2.258, 5.165], [3.029, 2.36, 10.95], [9.703, 0.544, 11.278], [1.221, 1.483, 8.787], [6.127, 2.892, 8.341], [3.434, 6.524, 5.952], [6.484, 4.677, 13.594], [3.928, 3.719, 7.288], [5.436, 10.142, 5.557], [4.317, 1.161, 7.506], [8.194, 6.815, 6.425], [3.628, 3.622, 5.699], [8.135, 2.38, 7.016], [2.93, 5.378, 9.825], [0.884, 2.815, 6.283], [3.536, 6.479, 7.561], [10.13, 1.615, 8.997], [1.424, 10.497, 6.363], [8.848, 4.271, 8.529], [2.868, 0.084, 5.626], [5.616, 8.594, 6.121], [9.35, 3.454, 10.893], [0.703, 9.109, 6.044], [6.214, 7.059, 12.035], [2.429, 3.705, 11.692], [5.012, 10.311, 9.979], [10.112, 3.799, 6.195], [3.999, 2.758, 9.728], [3.692, 6.624, 9.123], [1.507, 2.741, 7.8], [5.232, 6.522, 9.59], [9.165, 8.639, 12.324], [4.67, 10.383, 11.618], [2.968, 7.965, 9.7], [4.824, 6.322, 20.966], [8.669, 0.573, 21.043], [10.081, 0.64, 25.305], [8.333, 10.023, 25.018], [10.158, 0.807, 23.152], [6.581, 9.701, 26.83], [8.332, 7.3, 24.826], [8.329, 2.05, 24.819], [8.317, 7.198, 22.7], [9.426, 3.316, 19.584], [6.603, 5.926, 23.038], [4.83, 8.554, 26.407], [10.141, 6.192, 23.264], [7.202, 2.983, 21.369], [1.33, 8.556, 26.411], [1.33, 4.777, 25.021], [0.4, 7.537, 17.376], [4.83, 10.024, 25.016], [8.33, 3.301, 26.405], [3.097, 0.874, 23.128], [8.331, 4.775, 25.019], [8.578, 5.378, 21.402], [10.425, 10.15, 21.276], [3.082, 2.009, 26.774], [3.085, 7.26, 26.783], [4.924, 3.993, 21.924], [6.58, 5.889, 25.31], [1.208, 4.065, 21.12], [1.166, 2.37, 22.695], [1.595, 9.356, 22.46], [4.828, 4.776, 25.019], [6.577, 7.261, 26.778], [6.58, 2.009, 26.772], [3.107, 6.352, 23.171], [2.85, 3.424, 22.864], [4.827, 7.301, 24.823], [4.354, 1.323, 20.882], [4.828, 2.05, 24.819], [10.077, 2.007, 26.777], [1.33, 10.025, 25.018], [3.08, 0.64, 25.304], [1.327, 7.303, 24.828], [9.645, 8.876, 19.503], [8.275, 1.788, 22.551], [8.332, 8.553, 26.409], [4.701, 2.135, 22.669], [3.079, 9.702, 26.831], [1.327, 2.052, 24.821], [4.829, 3.301, 26.404], [10.082, 9.7, 26.834], [10.078, 7.258, 26.787], [1.193, 7.459, 22.768], [10.08, 5.891, 25.312], [3.133, 4.987, 21.535], [1.329, 3.303, 26.407], [6.582, 0.638, 25.303], [3.079, 5.891, 25.311], [4.577, 5.968, 18.838], [6.806, 8.478, 22.918], [3.419, 4.535, 19.555], [6.461, 1.1, 23.182], [1.238, 7.564, 19.273], [5.102, 7.524, 22.7], [3.009, 10.304, 21.23], [6.58, 4.449, 26.832], [1.801, 6.671, 21.034], [2.985, 7.237, 18.594], [9.811, 3.279, 22.36], [4.259, 8.929, 21.691], [10.08, 4.448, 26.835], [6.547, 4.849, 21.137], [3.078, 4.449, 26.834], [9.328, 6.608, 15.248], [1.318, 1.235, 21.064], [7.013, 9.744, 18.958], [4.63, 5.405, 16.774], [5.585, 4.786, 15.412], [7.601, 1.44, 14.976], [8.065, 7.376, 17.798], [10.368, 5.826, 19.614], [7.491, 7.461, 20.546], [7.574, 9.439, 13.47], [5.414, 7.823, 18.041], [6.874, 1.963, 17.657], [7.998, 8.386, 19.153], [1.594, 6.282, 15.113], [6.602, 1.306, 19.83], [4.919, 3.25, 15.203], [4.451, 5.137, 12.048], [9.981, 4.431, 20.689], [3.835, 10.236, 18.674], [4.972, 6.356, 14.376], [6.105, 2.059, 13.316], [1.134, 9.101, 11.364], [5.548, 10.111, 16.528], [3.172, 7.837, 14.172], [3.207, 2.329, 19.152], [8.179, 1.622, 16.588], [8.554, 4.977, 17.783], [9.274, 2.933, 16.683], [6.378, 5.071, 19.18], [8.962, 0.194, 17.081], [4.471, 9.194, 17.436], [0.328, 7.307, 15.611], [7.088, 4.664, 16.152], [3.271, 8.76, 16.306], [9.83, 8.372, 22.065], [1.513, 9.416, 19.954]]}, "structure_after_r2SCAN": {"cell_angstrom": [10.5, 10.5, 32.0], "elements": "O Si O O O O Si O O O Si O O Si O O Si Si Si O O Si O O O Si Si O Si O O O Si O O Si Si O O Si O Si O Si O O O O Si Si O O Si O O Si O O Si O O O O O O O Si O O O Si O O O Hf O O O O O Hf O O Hf O O Hf O O O Hf O O O Hf O O O Hf O Hf O O O O O O O O O O O Hf O O Hf Hf Hf O O Hf O O Hf Hf Hf Hf Hf Hf Hf O O O Hf Hf Hf O O O O O O Hf O O O O O Tc O O O O Na O O Tc O Na O O Tc O O Na O O Na Na Tc Na O O O Tc Tc O O O O", "tags": "010010001011001101110100101100110100100110001000000100100001011101101111112212221112112212212112212111222112122222112122222121222111111121111212111111111111111111111111111111111111", "positions_angstrom": [[7.891, 5.193, 6.304], [9.309, 1.836, 10.365], [6.822, 0.282, 8.034], [1.609, 0.13, 7.985], [1.805, 1.592, 10.27], [0.536, 1.276, 5.863], [8.693, 3.921, 6.968], [8.406, 7.182, 8.006], [3.625, 9.058, 11.942], [0.491, 7.145, 7.898], [8.918, 4.814, 10.032], [7.783, 1.743, 9.849], [2.058, 3.404, 5.354], [9.74, 7.282, 8.944], [7.541, 5.658, 10.357], [6.886, 8.528, 9.826], [4.563, 2.6, 8.243], [2.421, 8.196, 11.22], [2.977, 5.255, 11.463], [1.753, 8.108, 14.532], [5.439, 8.671, 7.737], [10.006, 9.36, 11.201], [3.94, 5.146, 5.216], [1.858, 6.798, 5.625], [9.981, 6.047, 10.0], [4.308, 0.776, 5.914], [5.737, 5.889, 12.857], [2.282, 6.687, 11.933], [6.03, 9.64, 8.888], [7.02, 7.79, 5.831], [5.766, 10.321, 12.73], [3.815, 1.281, 11.879], [7.302, 1.797, 8.3], [9.727, 8.722, 9.685], [4.41, 7.724, 5.47], [0.564, 7.515, 6.302], [6.579, 7.006, 10.34], [9.622, 7.086, 5.674], [4.414, 2.258, 5.165], [3.042, 2.357, 10.956], [9.689, 0.535, 11.268], [1.221, 1.483, 8.787], [6.127, 2.892, 8.341], [3.434, 6.524, 5.952], [6.618, 4.611, 13.339], [3.928, 3.719, 7.288], [5.436, 10.142, 5.557], [4.317, 1.161, 7.506], [8.194, 6.815, 6.425], [3.628, 3.622, 5.699], [8.135, 2.38, 7.016], [3.024, 5.332, 9.857], [0.884, 2.815, 6.283], [3.536, 6.479, 7.561], [10.125, 1.603, 8.992], [1.424, 10.497, 6.363], [8.848, 4.271, 8.529], [2.868, 0.084, 5.626], [5.616, 8.594, 6.121], [9.352, 3.447, 10.887], [0.703, 9.109, 6.044], [6.292, 7.115, 11.97], [2.514, 3.702, 11.747], [5.042, 10.302, 10.015], [10.112, 3.799, 6.195], [4.02, 2.739, 9.741], [3.702, 6.605, 9.12], [1.507, 2.741, 7.8], [5.254, 6.538, 9.559], [9.218, 8.609, 12.318], [4.636, 10.35, 11.627], [2.953, 7.926, 9.705], [6.279, 6.623, 20.823], [10.076, 0.817, 20.908], [11.527, 0.928, 25.157], [9.779, 10.312, 24.87], [11.596, 1.072, 23.001], [8.027, 9.99, 26.681], [9.778, 7.588, 24.678], [9.774, 2.339, 24.67], [9.778, 7.44, 22.553], [10.922, 3.58, 19.463], [8.056, 6.195, 22.886], [6.276, 8.843, 26.259], [11.607, 6.46, 23.108], [8.654, 3.246, 21.207], [2.775, 8.844, 26.262], [2.775, 5.066, 24.872], [1.89, 7.479, 17.278], [6.276, 10.313, 24.867], [9.776, 3.59, 26.256], [4.508, 1.174, 22.954], [9.777, 5.064, 24.87], [10.022, 5.569, 21.31], [11.847, 10.421, 21.133], [4.527, 2.297, 26.626], [4.531, 7.549, 26.635], [6.373, 4.254, 21.753], [8.026, 6.177, 25.161], [2.666, 4.324, 20.996], [2.664, 2.602, 22.554], [3.015, 9.639, 22.264], [6.274, 5.065, 24.871], [8.023, 7.549, 26.629], [8.025, 2.298, 26.624], [4.548, 6.634, 23.026], [4.314, 3.706, 22.748], [6.272, 7.59, 24.675], [5.809, 1.614, 20.711], [6.274, 2.339, 24.67], [11.522, 2.296, 26.629], [2.776, 10.314, 24.869], [4.526, 0.928, 25.155], [2.773, 7.592, 24.68], [11.009, 9.119, 19.246], [9.715, 2.055, 22.405], [9.778, 8.842, 26.261], [6.127, 2.402, 22.516], [4.525, 9.99, 26.682], [2.772, 2.341, 24.672], [6.275, 3.59, 26.256], [11.528, 9.989, 26.685], [11.523, 7.547, 26.638], [2.656, 7.756, 22.624], [11.526, 6.18, 25.164], [4.577, 5.254, 21.41], [2.774, 3.592, 26.258], [8.028, 0.927, 25.154], [4.525, 6.18, 25.163], [5.976, 6.268, 18.728], [8.277, 8.74, 22.676], [4.822, 4.849, 19.426], [7.9, 1.378, 23.03], [2.671, 7.825, 19.166], [6.552, 7.823, 22.56], [4.439, 10.6, 20.973], [8.025, 4.738, 26.684], [3.25, 6.938, 20.895], [4.489, 7.685, 18.589], [11.272, 3.526, 22.222], [5.625, 9.232, 21.655], [11.525, 4.737, 26.686], [7.984, 5.104, 20.981], [4.524, 4.738, 26.686], [10.734, 5.979, 15.576], [2.745, 1.485, 20.926], [8.267, 9.751, 18.874], [5.623, 5.518, 16.768], [6.275, 4.82, 15.289], [8.113, 1.712, 14.797], [9.401, 7.54, 17.6], [11.829, 6.079, 19.585], [8.988, 7.539, 20.367], [7.514, 9.205, 13.379], [6.711, 7.937, 17.524], [7.635, 2.08, 17.622], [9.401, 8.507, 18.975], [2.977, 5.791, 15.301], [8.06, 1.343, 19.814], [5.591, 3.274, 15.34], [4.415, 5.299, 12.201], [11.444, 4.684, 20.598], [5.285, 10.308, 18.757], [5.534, 6.439, 14.396], [6.356, 1.966, 13.3], [1.141, 9.138, 11.323], [6.567, 10.337, 16.362], [4.168, 8.558, 14.086], [5.521, 2.702, 18.622], [8.806, 1.709, 16.372], [9.435, 5.032, 17.326], [10.018, 2.909, 16.462], [7.742, 5.291, 19.011], [9.543, 0.21, 16.679], [5.641, 9.333, 17.347], [1.692, 6.834, 15.64], [7.904, 4.728, 15.651], [4.273, 9.062, 16.362], [11.281, 8.586, 21.824], [2.853, 9.682, 19.768]]}, "run_times": ["melt and quench of 2 cells with the learned potential PET-MAD, 64 runs (180 atoms): 3,535 to 6,091 s each on 4 vCPUs (AMD EPYC).", "r²SCAN relaxation, 128 runs (180 atoms): 208 to 1,401 s each on 16 vCPUs (AMD EPYC, Intel Xeon).", "HSE06 single point (180 atoms): 2,008 s on 16 vCPUs (AMD EPYC)."]}